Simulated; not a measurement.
{"formula": "Ba2Ir4Sn5", "space_group": "Cmcm", "property": "Mössbauer parameters", "of": {"nucleus": "193Ir"}, "method": {"name": "r²SCAN", "program": "dft", "known_error": "These runs use's own PAW data, which differ from the ground state's."}, "notes": ["Spin–orbit coupling is left out, which can move the gradients at and beside Ir and Sn. In our tests it moved some heavy elements' by next to nothing, and Bi's in Bi₂Se₃ by over half.", "The remaining notes are on the crystal's structure and ground state.", "In an intermetallic compound, boride, carbide or silicide of a transition metal, the gap in r²SCAN can be too wide as well as too narrow."], "caution": "The crystal's structure or ground state is in some doubt; see the notes after the results.", "structure": {"cell": {"a": 12.046, "b": 7.206, "c": 12.353}, "sites": [["Ba", "8e", 0.202, 0, 0], ["Ir", "8f", 0, 0.3085, 0.1395], ["Ir", "8g", 0.1171, 0.646, 0.25], ["Sn", "4c", 0, 0.9798, 0.25], ["Sn", "8f", 0, 0.3342, 0.5695], ["Sn", "8g", 0.1939, 0.304, 0.25]], "relaxed_in": "r²SCAN", "starting_structure": "a guess, made by putting other elements into another crystal's structure, and relaxing or resizing it with learned potentials"}, "values": {"sites": {"Ir1": {"isomer_shift_mm_per_s": -0.87, "quadrupole_splitting_mm_per_s": -2.55, "Vzz_1e21_V_per_m2": -15.6, "asymmetry": 0.61, "Vzz_axis": "along its bonds to Ir and Sn"}, "Ir2": {"isomer_shift_mm_per_s": -0.75, "quadrupole_splitting_mm_per_s": -2.9, "Vzz_1e21_V_per_m2": -17.6, "asymmetry": 0.65, "Vzz_axis": "along a (towards a neighbouring Ir)"}}, "mean_isomer_shift_mm_per_s": -0.81}, "ground_state": {"method": "r²SCAN", "program": "dft", "energy_above_hull_meV_per_atom": 0, "magnetic_order": "none"}, "notes_on_the_results": {"notes": ["The parameters are for atoms at rest. Velocities are for the γ ray of 73 keV. The splitting has the sign of eQVzz, for the ground level's tabulated quadrupole moment Q of +751 mb (Stone, IAEA, INDC(NDS)-0833, 2021). A site's number counts its element's sites in the structure's order.", "By Löwdin's projections in the DFT code, Ir1's d orbitals hold 8.17 electrons, and dxy + dx²−y² − (dxz + dyz)/2 − dz² is +0.05, with z along the axis of Vzz; Ir2's d orbitals hold 8.16 electrons, and dxy + dx²−y² − (dxz + dyz)/2 − dz² is −0.01, with z along the axis of Vzz. These counts move charge from anions to cations, so they compare only between sites with like neighbours, and to about 0.03 electron. A positive imbalance makes Vzz more positive, but uneven p orbitals, which aren't counted, often outweigh it.", "The isomer shift is against Ir metal, from the density at the nucleus by a straight line that is fitted to the measured shifts of 7 sites. So few sites make the known error itself unsure, and five of them are complex ions, which we calculated in salts of our own choice.", "The remaining notes are on the crystal's structure and ground state.", "The ground state's band edges weren't searched for again with spin–orbit coupling, so its gap with that may be too wide."]}, "run_times": {"this_property": ["r²SCAN single point with electric field gradients (22 atoms, 81 k-points): 68 s on 4 vCPUs (Intel Xeon).", "r²SCAN single point (22 atoms, 81 k-points): 14 s on 16 vCPUs (AMD EPYC).", "Together these used 8.3 vCPU-minutes."]}}